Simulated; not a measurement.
{"formula": "ErIr3B2", "space_group": "P6/mmm", "property": "plasma frequency and Fermi velocity", "method": {"name": "r²SCAN", "program": "Our DFT code and BoltzTraP2 26.3.1", "known_error": "In our tests on 28 metals, its plasma frequencies missed the measured ones by 13% in the median and were mostly too high, most of all in the magnets Fe and FeSn, at 1.7 and 2.6 times the measured."}, "notes": ["BoltzTraP2 interpolated the bands from 495 irreducible k-points. The sums over the Fermi surface are at 300 K, without spin–orbit coupling. The plasma frequency is Drude's, unscreened. All electrons are taken to have one mean free path λ, which isn't calculated. Correlations that make electrons heavier are left out.", "The remaining notes are on the crystal's structure and ground state.", "Er is calculated as trivalent, with its 4f electrons held in the core, so their moment and levels are left out. Its PAW file is pslibrary's, regenerated with an added f projector that was set by agreement with VASP.", "The ground state's values with spin–orbit coupling are our DFT code's without it, plus the changes that VASP finds in r²SCAN, since our DFT code can't add it with our PAW files that hold 4f electrons in the core."], "structure": {"cell": {"a": 5.426, "c": 3.115}, "sites": [["Er", "1a", 0, 0, 0], ["Ir", "3g", 0.5, 0, 0.5], ["B", "2c", "1/3", "2/3", 0]], "relaxed_in": "r²SCAN", "starting_structure": "a calculated one from the Materials Project"}, "values": {"plasma_frequency_eV": 4.29, "rms_fermi_velocity_1e5_m_per_s": 5.65, "resistivity_times_mean_free_path_1e-16_ohm_m2": 16.2, "lowest_plasma_frequency_eV": 3.31, "highest_plasma_frequency_eV": 5.77, "resistivity_times_mean_free_path_along_best_axis_1e-16_ohm_m2": 9.48, "resistivity_times_mean_free_path_along_worst_axis_1e-16_ohm_m2": 25.2}, "ground_state": {"method": "r²SCAN", "program": "our DFT code", "energy_above_hull_meV_per_atom": 5, "magnetic_order_without_4f_moments": "none"}, "notes_on_the_results": {"notes": ["The plasma frequency is 3.31 eV in the ab plane and 5.77 along c, with a root mean square of 4.29. On their own k-mesh, these sums have 0.29 states per eV and atom at the Fermi level.", "The resistivity times λ is 25.2 × 10⁻¹⁶ Ω m² in the ab plane and 9.48 along c, with a harmonic mean of 16.2."]}, "run_times": {"this_property": ["Our DFT code, r²SCAN single point with band energies, 4 runs (6 atoms, 832 k-points): from 7 s (bands at 96 k-points) to 18 s (bands at 320 k-points) on 4 vCPUs (AMD EPYC), summing to 51 s.", "Our DFT code, r²SCAN single point with band energies (6 atoms, 832 k-points, bands at 495 k-points): 6 s on 16 vCPUs (AMD EPYC).", "BoltzTraP2, band interpolation and Boltzmann transport, 3 runs (6 atoms, 5 bands): from 11 s (96 irreducible k-points) to 13 s (495 irreducible k-points) on 4 vCPUs (Intel Xeon), summing to 37 s.", "Together these used 7.5 vCPU-minutes."]}}